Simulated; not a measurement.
{"material": "amorphous Hf₅₁Zr₄₉ oxynitride with 5% N", "family": "amorphous high-κ oxides", "design": {"base": "Hf", "second": "Zr", "second_percent": 49, "third": null, "third_percent": 0, "fourth": null, "fourth_percent": 0, "nitrogen": 5}, "nominal_atomic_percent": {"Hf": 17.28, "N": 3.31, "O": 62.81, "Zr": 16.6}, "method": "One cell of this glass, which learned potentials quenched from the melt and DFT then relaxed. One cell's values scatter about the glass's. Springs kept the hot anions from pairing. So fast a quench leaves more disorder than a real glass has, and the composition may really crystallise or unmix. VASP then calculated the cells in r²SCAN+rVV10 at one k-point, without spin. A cell counts as relaxed if no force is over 0.15 eV/Å. A learned potential proposes how the ions follow a strain or a field, and directions in which it slides are pinned. That can leave one cell's modulus a fifth too high. The moduli are Voigt's averages, an upper bound. Neighbours are counted within 1.32 times the cation's usual distance to its three nearest anions, and their means are over the cations. The mean bond length averages each kind of bond's median. The formation energy is from the elements' crystals and molecules, whose runs had their own cutoff and k-meshes, with no correction. The electrons' responses are plain r²SCAN's. The spectrum is of independent electrons on a finer mesh, with the empty bands raised by HSE06's shift. Tauc's line is fitted where α is 30,000 to 200,000 per cm, and no gap is given where it ends well below the cells' lowest transitions. The index is at 633 nm, from ε∞ in a finite field, with that spectrum's dispersion.", "check_against_measurements": {"summary": "Against measurements on dense films and bulk glasses of oxides and oxynitrides, this method's mean error, and its root-mean-square error in a change, were: density 1% low and 5% (45 cases); Young's modulus 18% low and 21% (29 cases); index 1% high and 3% (34 cases); dielectric constant κ 3% low and 37% (76 cases); Tauc gap 13% low and 23% (31 cases, and 1 with no value). Over amorphous materials of all sorts, they were 1% high and 2% for 50 bond lengths, and 1% high and 13% for 53 coordination numbers. No formation energy or thermal conductivity was compared.", "properties": {"density": {"bar": "met", "least_change_taken_as_resolved": "12%"}, "Young's modulus": {"bar": "missed, with an error in a change of 21% (23% among films), against a bar of 11% and 64% for predicting no change", "least_change_taken_as_resolved": "26%"}, "refractive index": {"bar": "missed, with an error in a change of 4.1% among films, against a bar of 3.5% and 19% for predicting no change", "least_change_taken_as_resolved": "7%"}, "dielectric constant κ": {"bar": "missed, with an error in a change of 37% (45% among films), against a bar of 15% and 90% for predicting no change", "least_change_taken_as_resolved": "57%"}, "Tauc gap": {"bar": "missed, with an error in a change of 23%, against a bar of 9% and 39% for predicting no change", "least_change_taken_as_resolved": "26%"}, "mean bond length": {"bar": "missed, with an error in a change of 2.7% among films, against a bar of 2% and 22% for predicting no change", "least_change_taken_as_resolved": "4%"}, "mean coordination number": {"bar": "missed, with an error in a change of 13% (15% among films), against a bar of 10% and 69% for predicting no change", "least_change_taken_as_resolved": "17%"}}}, "known_limit": "In the comparison with measurements, five of nine films with much La or Zr had a calculated κ of 1.6 to 1.8 times the measured one, though two of LaLuO₃ had a third too little. So a rise in κ that comes from adding either may not be real.", "atoms_in_the_cell": {"Hf": 17, "N": 4, "O": 62, "Zr": 17}, "density_g_per_cm3": 7.496, "youngs_modulus_gpa": 141.131, "mean_coordination": 6.5, "mean_bond_length_angstrom": 2.129, "formation_energy_ev_per_atom": -3.552, "static_dielectric_constant": 20.994, "refractive_index": 2.194, "tauc_gap_ev": 4.457, "bulk_modulus_gpa": 124.007, "shear_modulus_gpa": 53.854, "electronic_dielectric_constant": 4.639, "hse06_gap_between_levels_at_gamma_ev": 4.636, "failures": [], "structure_from_the_learned_potential": {"cubic_cell_side_angstrom": 10.791, "positions_angstrom": {"Hf": [[0.316, 8.952, 7.74], [6.109, 7.936, 3.464], [3.229, 7.571, 5.962], [1.624, 9.362, 3.781], [3.163, 8.687, 9.128], [2.729, 5.119, 10.231], [0.853, 9.438, 0.44], [3.538, 1.483, 10.152], [5.195, 5.133, 2.281], [6.65, 0.392, 4.659], [9.419, 0.805, 7.625], [3.709, 10.626, 6.854], [2.203, 6.53, 2.391], [6.251, 0.174, 9.662], [8.745, 9.438, 1.72], [8.471, 3.083, 4.994], [6.429, 2.872, 7.675]], "N": [[6.412, 6.726, 7.631], [5.052, 0.693, 0.703], [2.021, 8.554, 1.89], [10.545, 0.155, 1.288]], "O": [[9.274, 5.415, 0.998], [7.05, 4.336, 8.826], [2.803, 3.268, 9.48], [3.309, 4.994, 1.461], [8.639, 0.885, 5.293], [1.247, 6.094, 0.623], [4.696, 8.666, 10.646], [4.928, 3.871, 6.816], [1.907, 7.593, 7.374], [9.908, 2.64, 6.547], [7.294, 8.155, 1.888], [5.169, 9.654, 3.168], [3.042, 1.586, 6.207], [9.928, 8.284, 0.5], [8.015, 3.008, 2.989], [10.281, 5.366, 6.669], [9.942, 8.769, 3.288], [4.326, 8.569, 7.473], [5.496, 3.25, 1.509], [2.521, 2.115, 1.1], [7.858, 0.173, 2.879], [8.061, 2.693, 0.283], [4.302, 10.691, 8.869], [5.314, 2.059, 9.15], [1.165, 5.431, 9.028], [7.947, 6.646, 9.808], [2.259, 2.469, 3.919], [2.991, 9.551, 5.255], [9.066, 4.985, 4.245], [9.894, 7.413, 8.356], [9.522, 4.804, 9.207], [1.521, 3.646, 6.377], [10.624, 2.814, 1.181], [2.568, 10.397, 10.639], [2.092, 10.058, 7.96], [8.771, 9.663, 7.009], [5.551, 1.421, 3.384], [6.364, 5.827, 3.824], [0.08, 8.485, 5.689], [7.56, 4.429, 6.369], [0.439, 0.209, 4.061], [1.189, 8.22, 9.66], [10.199, 10.504, 9.2], [3.736, 5.656, 5.693], [2.721, 0.149, 2.736], [8.421, 7.103, 5.923], [4.345, 3.911, 3.784], [6.673, 9.131, 8.882], [7.865, 0.142, 0.286], [7.595, 1.223, 8.42], [0.544, 5.569, 3.256], [5.402, 7.668, 5.407], [10.445, 2.226, 8.972], [7.422, 9.209, 4.742], [0.202, 0.16, 6.517], [6.699, 2.21, 5.69], [3.898, 6.551, 9.468], [5.713, 10.497, 6.326], [6.06, 5.733, 0.503], [4.357, 7.067, 2.612], [10.508, 2.674, 3.903], [1.953, 7.353, 4.32]], "Zr": [[0.899, 1.525, 2.376], [5.867, 5.637, 5.875], [8.415, 5.961, 7.759], [6.922, 1.658, 1.731], [7.708, 4.693, 10.663], [10.386, 6.569, 10.18], [10.214, 6.464, 5.06], [0.836, 1.844, 5.472], [9.924, 4.29, 2.517], [6.801, 8.654, 6.802], [3.375, 3.6, 5.563], [9.485, 9.837, 4.982], [3.916, 2.218, 2.582], [9.663, 1.398, 10.665], [0.274, 3.966, 8.026], [5.979, 7.239, 9.665], [4.028, 9.729, 1.52]]}}, "structure_relaxed_by_dft": {"cubic_cell_side_angstrom": 10.766, "positions_angstrom": {"Hf": [[0.301, 8.937, 7.725], [6.114, 7.932, 3.472], [3.222, 7.552, 5.94], [1.596, 9.339, 3.766], [3.158, 8.657, 9.107], [2.699, 5.116, 10.207], [0.841, 9.418, 0.416], [3.495, 1.464, 10.106], [5.185, 5.145, 2.27], [6.626, 0.393, 4.651], [9.396, 0.812, 7.599], [3.697, 10.592, 6.837], [2.195, 6.509, 2.384], [6.213, 0.164, 9.644], [8.722, 9.422, 1.704], [8.472, 3.081, 5.001], [6.411, 2.859, 7.66]], "N": [[6.389, 6.696, 7.614], [5.011, 0.73, 0.71], [2.026, 8.531, 1.87], [10.514, 0.154, 1.289]], "O": [[9.246, 5.397, 0.993], [6.996, 4.325, 8.821], [2.696, 3.265, 9.425], [3.306, 4.977, 1.446], [8.62, 0.889, 5.312], [1.234, 6.077, 0.634], [4.714, 8.674, 10.623], [4.924, 3.857, 6.791], [1.902, 7.584, 7.349], [9.899, 2.634, 6.547], [7.269, 8.14, 1.869], [5.169, 9.654, 3.172], [3.006, 1.572, 6.198], [9.896, 8.263, 0.503], [8.017, 3.002, 2.988], [10.29, 5.353, 6.663], [9.953, 8.767, 3.263], [4.309, 8.548, 7.449], [5.528, 3.27, 1.5], [2.5, 2.124, 1.078], [7.858, 0.172, 2.901], [8.036, 2.669, 0.274], [4.294, 10.647, 8.848], [5.258, 2.046, 9.1], [1.144, 5.464, 9.013], [7.948, 6.62, 9.787], [2.28, 2.452, 3.898], [2.973, 9.532, 5.241], [9.051, 4.967, 4.257], [9.861, 7.394, 8.329], [9.495, 4.753, 9.182], [1.528, 3.645, 6.352], [10.592, 2.807, 1.173], [2.563, 10.368, 10.609], [2.087, 10.035, 7.951], [8.774, 9.636, 6.994], [5.543, 1.441, 3.387], [6.367, 5.833, 3.8], [0.077, 8.472, 5.664], [7.555, 4.403, 6.376], [0.428, 0.22, 4.062], [1.176, 8.188, 9.63], [10.187, 10.456, 9.185], [3.729, 5.639, 5.685], [2.698, 0.145, 2.719], [8.384, 7.083, 5.912], [4.342, 3.923, 3.752], [6.675, 9.109, 8.86], [7.825, 0.119, 0.303], [7.58, 1.216, 8.423], [0.533, 5.56, 3.258], [5.386, 7.652, 5.395], [10.45, 2.191, 8.947], [7.41, 9.182, 4.728], [0.207, 0.152, 6.515], [6.689, 2.208, 5.675], [3.873, 6.559, 9.473], [5.706, 10.472, 6.324], [6.043, 5.736, 0.494], [4.348, 7.075, 2.605], [10.501, 2.672, 3.901], [1.94, 7.339, 4.3]], "Zr": [[0.895, 1.534, 2.38], [5.863, 5.619, 5.855], [8.414, 5.931, 7.745], [6.918, 1.654, 1.736], [7.682, 4.665, 10.641], [10.345, 6.55, 10.159], [10.217, 6.449, 5.054], [0.851, 1.83, 5.473], [9.886, 4.278, 2.516], [6.81, 8.625, 6.79], [3.377, 3.586, 5.53], [9.462, 9.826, 4.96], [3.923, 2.221, 2.532], [9.64, 1.386, 10.63], [0.325, 3.947, 8.032], [5.979, 7.222, 9.648], [4.006, 9.678, 1.534]]}}, "run_times": ["melt and quench on the learned potential PET-MAD-S 1.6 (with VASP's single points, to correct its pressure), 6 runs (98 to 103 atoms): 6,238 to 14,722 s each on 4 vCPUs (AMD EPYC).", "r²SCAN+rVV10 relaxation in VASP, 6 runs (98 to 103 atoms): 304 to 861 s each on 16 vCPUs (AMD EPYC, Intel Xeon).", "r²SCAN response to a field in VASP, 4 runs (98 to 103 atoms): 1,084 to 2,545 s each on 16 vCPUs (AMD EPYC, Intel Xeon).", "r²SCAN+rVV10 force constants in VASP, 4 runs (98 to 103 atoms): 503 to 766 s each on 16 vCPUs (AMD EPYC, Intel Xeon).", "r²SCAN+rVV10 elastic constants in VASP, 5 runs (98 to 103 atoms): 775 to 1,563 s each on 16 vCPUs (AMD EPYC).", "HSE06 levels in VASP, 4 runs (98 to 103 atoms): 174 to 415 s each on 16 vCPUs (AMD EPYC, Intel Xeon).", "r²SCAN optical spectrum in VASP, 4 runs (98 to 103 atoms): 712 to 1,142 s each on 16 vCPUs (AMD EPYC).", "r²SCAN+rVV10 elastic constants in VASP, with no result: 1,278 s on 16 vCPUs (AMD EPYC)."]}